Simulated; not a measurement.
{"formula": "Gd3BiO7", "space_group": "Cmcm", "property": "lattice thermal conductivity", "of": {"temperature_K": 600}, "method": {"name": "the phonons' Boltzmann equation with three-phonon, four-phonon and isotope scattering but none by spins, and wave-like tunnelling between branches, on forces from r²SCAN", "program": "The DFT code, phono3py 4.13 and FourPhonon 1.3, with our own scripts for the force constants", "known_error": "In our tests near 300 K, some in PBEsol, crystals that were too anharmonic for this method or had imaginary modes came out at 0.3 to 4 times the measured value."}, "notes": ["The crystal is taken as perfectly ordered, and any mixing of its elements on one kind of site, as in a solid solution, would usually lower the conductivity, and greatly if their masses differ widely.", "An element's sites are numbered in the order in which the structure lists them.", "Wavevectors q are in the reciprocal axes of the conventional cell.", "The vibrations are calculated without spin–orbit coupling, which can shift them with such heavy atoms.", "The remaining notes are on the crystal's structure and ground state.", "The gap in r²SCAN is typically 20 to 30% too narrow, by our tests.", "r²SCAN can choose the wrong magnetic order, or give one to a crystal that really has none."], "caution": "Some of these results are doubtful; see the notes after them.", "structure": {"cell": {"a": 7.6, "b": 10.774, "c": 7.704}, "sites": [["Gd", "4a", 0, 0, 0], ["Gd", "8g", 0.2342, 0.2648, 0.25], ["Bi", "4b", 0, 0.5, 0], ["O", "4c", 0, 0.1366, 0.25], ["O", "4c", 0, 0.4202, 0.25], ["O", "4c", 0, 0.8698, 0.25], ["O", "16h", 0.2052, 0.3744, 0.5298]], "relaxed_in": "r²SCAN", "starting_structure": "a guess, made by putting other elements into another crystal's structure, and relaxing or resizing it with learned potentials"}, "values": {"conductivity_W_per_m_K": null}, "ground_state": {"method": "r²SCAN", "program": "dft", "energy_above_hull_meV_per_atom": 7, "magnetic_order": "antiferromagnetic", "kind_of_order_is_decided_in_this_method": false}, "notes_on_the_results": {"notes": ["The conductivity isn't settled, since at 600 K the calculated widths of its phonons are on average 12.4% of their frequencies, and we trust this perturbation theory only up to 8%. The fitted force constants give no imaginary phonon.", "The solution itself came to 1.38 W/(m K), as a mean over directions. That and the figures below may be far off, and count as no values. In our tests, crystals that were too anharmonic mostly came out at 0.4 to 0.9 times their measured conductivities, but CuI at 4 times. The force constants were fitted to the forces in 64 randomly displaced supercells, with Born charges found by perturbation theory with PBEsol, on the crystal as relaxed in that.", "By direction, the solution came to 1.31 W/(m K) along a, 1.25 along b and 1.57 along c.", "The forces are those of the antiferromagnetic state that was calculated, at 0 K. Its spins then have less symmetry than the crystal, so the fit averages the force constants over their domains, and misses the harmonic forces by 0.2%. Heat that the spins carry is left out, and so is their scattering of phonons. That scattering would lower the lattice's part, above all where the spins are disordered. In our test at 300 K, MnF₂, MnO and MnTe, and NiO and Fe₂O₃ with a U, came out at 0.7 to 1.4 times their measured conductivities, but Cr₂O₃ at 3.4 times.", "The heat capacity is 2.73 MJ/(m³ K). In displacements as large as classical thermal motion's, the cubic forces are 21% of the harmonic ones. The strongest bonds set that figure, which says little of a loosely held atom. Over all the modes, most of which carry little heat, the phonons' widths are on average 12.4% of their frequencies. Four-phonon collisions make 24% of the scattering of those that carry the heat.", "Half of the heat is carried by phonons below 48 cm⁻¹, and nine tenths below 409, in a spectrum that reaches 694. Half is carried by free paths of over 8.4 nm, in modes that hold 0.46% of the heat capacity. Half is carried by phonons that are faster than 2.7 km/s, and half by those that live longer than 2.3 ps. These medians follow whichever modes still carry the heat, so more scattering can raise them.", "By frequency, in steps of 100 cm⁻¹ from zero, the shares of the heat are 70, 13, 3, 4, 3 and 4%, with 3% above 600. By branch, counted from the lowest at each wavevector, the first 6 carry 22, 31, 8, 1, 2 and 1%, and the other 60 together 34%.", "These are the 8 modes with the largest shares of the heat on this mesh of 250 wavevectors, each with its number of equivalent wavevectors, its frequency, speed and lifetime, and their joint share: branch 2 at q = (1/5, 0, 0), ×2, 27 cm⁻¹, 2.8 km/s, 24 ps, 5.7%; branch 1 at q = (0, 0, 1/5), ×2, 26 cm⁻¹, 2.9 km/s, 20 ps, 4.8%; branch 1 at q = (0, 1/5, 1/5), ×4, 31 cm⁻¹, 2.7 km/s, 13 ps, 4.4%; branch 2 at q = (1/5, 1/5, 0), ×4, 32 cm⁻¹, 2.7 km/s, 11 ps, 3.8%; branch 2 at q = (0, 1/5, 0), ×2, 19 cm⁻¹, 3.1 km/s, 21 ps, 3.4%; branch 2 at q = (0, 0, 1/5), ×2, 27 cm⁻¹, 3.1 km/s, 11 ps, 3.0%; branch 2 at q = (0, 1/5, 1/5), ×4, 31 cm⁻¹, 2.7 km/s, 9.0 ps, 2.9%; branch 1 at q = (1/5, 1/5, 1/5), ×8, 40 cm⁻¹, 2.7 km/s, 4.2 ps, 2.5%. The modes nearest Γ also stand for the longer waves that the mesh misses, so their shares, and those of the lowest frequencies, depend on the mesh. The four-phonon rates are sampled at random, so the lifetime and share of a mode that is scattered mostly that way can be far off.", "It would be 32% higher without four-phonon scattering, the same with one isotope of each element, and the same by relaxation times. Tunnelling between modes gives 45% of it, or 0.62 W/(m K), which is left out of the shares of the heat above. Our own correction for the longest sound waves, which phono3py's mesh samples poorly, gives 10% of the conductivity. In grains of 100 nm, whose walls scatter every phonon, it is 1.26 W/(m K), or 91% as much. Of the heat in those grains, tunnelling aside, half is carried below 56 cm⁻¹ and nine tenths below 478, and the lowest three branches carry 55%. With the bulk crystal's tunnelling, the conductivity within such a grain is 1.19 W/(m K) along a, 1.16 along b and 1.43 along c. Tunnelling isn't calculated again for the mean values without four-phonon scattering, with one isotope of each element and in grains, but is held at 0.62 W/(m K).", "By the fitted force constants, the lowest optical mode at Γ is 56 cm⁻¹, moving the atoms mostly along a, with 94% of its kinetic energy on Gd (78% on Gd1 and 16% on Gd2); and the lowest mode of the waves that double the cell, at q = (0, 0, 1/2), is 55 cm⁻¹, moving the atoms mostly along a, with 85% of its kinetic energy on Gd (66% on Gd1 and 19% on Gd2) and 11% on Bi.", "At 600 K its phonons are strongly damped. Heat then also shifts their frequencies, which is left out, and can change the value by a third or more.", "A separate calculation of its harmonic spectrum, by frozen waves, found no imaginary mode at its own wavevectors.", "The remaining notes are on the crystal's structure and ground state.", "The crystal lies 7 meV per atom above another structure of this formula, one built by analogy with a form of Gd₃TaO₇, in space group P-1.", "The magnetic order is undecided, since the lowest states are too close to rank with confidence."]}, "run_times": {"this_property": ["Drawing of randomly displaced supercells: 2 s on 4 vCPUs (Intel Xeon).", "r²SCAN single point, 68 runs (spin-polarised): from 25 s (66 atoms, 2×2×2 k-mesh) to 4.3 min (110 atoms, 18 k-points) on 16 vCPUs, summing to 85 min.", "PBEsol single point (22 atoms, 36 k-points, spin-polarised): 34 s on 4 vCPUs (AMD EPYC).", "PBEsol single point (22 atoms, 128 k-points, spin-polarised): 32 s on 16 vCPUs (AMD EPYC).", "PBEsol relaxation (22 atoms, 36 k-points, spin-polarised, 6 steps): 26 s on 16 vCPUs (AMD EPYC).", "PBEsol single point with band energies, 2 runs (22 atoms, 128 k-points, spin-polarised): 33 s (bands at 10 k-points) and 48 s (bands at 74 k-points) on 16 vCPUs (AMD EPYC).", "PBEsol DFPT permittivity and Born charges with their ground state (22 atoms, 72 k-points, 288-point k-mesh for the field's response in a reduced basis, spin-polarised): 8.5 min on 16 vCPUs (AMD EPYC).", "phono3py and FourPhonon, phonon Boltzmann transport with three-phonon scattering and randomly sampled four-phonon processes, after a fit of force constants to given forces (22 atoms, 250 three-phonon q-points): 4.7 min on 16 vCPUs (Intel Xeon).", "Together these used 27 vCPU-hours."]}}